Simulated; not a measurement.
{"formula": "Sn3N4", "space_group": "Fd-3m", "property": "spin–orbit splittings at the band edges", "method": {"name": "r²SCAN with spin–orbit coupling", "program": "dft", "known_error": "In our tests on 11 semiconductors with no atom heavier than tellurium, r²SCAN's split-off energies were typically 5% under the measured ones (in Carrier and Wei, arXiv:cond-mat/0403409), while its gaps are usually too narrow, and its spin splittings have had only one test against measurement (Sakano et al., arXiv:1205.3005)."}, "notes": ["The bands, and so the gap, were made self-consistent with spin–orbit coupling, with no atom moved.", "The crystal has an inversion, which with time reversal keeps every level twofold, so no band's spins are split."], "values": {"r²SCAN_gap_without_the_coupling_eV": 0.92, "r²SCAN_gap_with_the_coupling_eV": 0.92, "valence_top_at": "Γ", "conduction_bottom_at": "Γ", "valence_spin_splitting_meV": 0, "valence_spin_splitting_coefficient_α_eV_Å": 0, "conduction_spin_splitting_meV": 0, "conduction_spin_splitting_coefficient_α_eV_Å": 0}, "measured": ["The measured band gap is 1.6 ± 0.2 eV, at an unstated temperature, by x-ray emission and absorption spectroscopy, taken here to be of the form with space group Fd-3m (Boyko, thesis, 2013).", "A measured gap includes the effects of vibrations and of spin–orbit coupling, which usually narrow it, and an optical one is lower again by the exciton's binding. Where the gap is indirect, a value that isn't said to be direct or indirect may be the lowest direct gap.", "Measured: band gap 1.55 eV (γ, spinel).", "Measured: band gap 1.6 eV (γ, spinel, direct, approximate)."], "structure": {"origin_choice": 2, "cell": {"a": 9.037}, "sites": [["Sn", "8a", 0.125, 0.125, 0.125], ["Sn", "16d", 0.5, 0.5, 0.5], ["N", "32e", 0.259, 0.259, 0.259]], "relaxed_in": "r²SCAN", "starting_structure": "a calculated one from the Materials Project"}, "ground_state": {"method": "r²SCAN", "program": "dft", "energy_above_hull_meV_per_atom": 89, "magnetic_order": "none"}, "notes_on_the_results": {"notes": ["Without the coupling, the valence edge at Γ is a threefold level. With it, the second pair of levels there lies 2.4 meV lower than the first, and the third 2.4 meV lower. The closest fit to one threefold level has a split-off energy of 2.4 meV. That doesn't count as a value, since without the coupling another level lies only 110 meV beyond it, and may be among those pairs.", "Without the coupling, the conduction edge isn't a threefold level that lies clear of the other bands, so it gets no split-off energy.", "The remaining notes are on the crystal's structure and ground state.", "At its size, the gap in r²SCAN is typically 20 to 40% too narrow, by our tests, and can be under half the real one."]}, "run_times": {"this_property": ["r²SCAN+SOC single point with band energies (14 atoms, 5×5×5 k-mesh, with a search for the band edges over many further k-points): 6 s on 16 vCPUs (AMD EPYC)."]}}